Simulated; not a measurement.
{"formula": "Pd5GaSb", "space_group": "P4/mmm", "property": "optical response and colour of a metal", "method": {"name": "r²SCAN", "program": "dft", "known_error": "In our tests on 21 metals, its reflectance near 633 nm missed the measured one by 4 percentage points in the median, but by 19 to 28 in copper, TiN and AuAl₂, and in an earlier test by 38 in VN."}, "notes": ["The spectrum is that of independent particles, without local fields or spin–orbit coupling. The free electrons' damping isn't calculated, but taken as 0.1 eV. The transitions between bands are smeared by 0.1 eV, and their lifetimes, which would smooth peaks and dips, are left out.", "A reflectance is a flat surface's at normal incidence, and the colour is that of its mirror reflection in daylight. They and ε are means over polarisations. The film is free-standing and has that mean ε, and the sunlight is AM1.5G. The sphere is far smaller than the wavelength, and a value for a range is a mean over photon energy.", "The lowest plasmon is taken as the first energy at which ε₁ rises through zero with an ε₂ under 2, or under 5 if that zero is sharp."], "values": {"unscreened_plasma_energy_of_free_electrons_eV": 3.39, "least_unscreened_plasma_energy_over_polarisations_eV": 3.04, "polarisation_of_plasmon_and_onset": "along c", "lowest_plasmon_eV": null, "interband_onset_eV": null, "reflectance_percent": {"450 nm": 60, "550 nm": 67, "633 nm": 70, "650 nm": 70}, "permittivity_at_633_nm": {"ε1": -16, "ε2": 28}, "interband_ε2": {"0.5 eV": 21, "0.75 eV": 31, "1 eV": 62, "1.25 eV": 62, "1.5 eV": 48, "2 eV": 26, "3 eV": 10, "5 eV": 5.7}, "plasmonic_quality_−ε1/ε2_at_633_nm": 0.55, "colour_CIELAB": {"L*": 86, "a*": 0, "b*": 6, "C*": 6}, "sunlight_absorbed_by_an_opaque_piece_percent": 34, "daylight_through_a_10_nm_film_percent": 20, "width_of_hyperbolic_range_eV": 0.0, "absorption_of_a_small_sphere_in_water_um2_per_um3": {"400 to 700 nm": 16, "700 to 1350 nm": 2.7}, "mean_interband_ε2_from_800_to_2500_nm": 47}, "structure": {"cell": {"a": 3.995, "c": 7.243}, "sites": [["Pd", "1a", 0, 0, 0], ["Pd", "4i", 0, 0.5, 0.2573], ["Ga", "1c", 0.5, 0.5, 0], ["Sb", "1b", 0, 0, 0.5]], "relaxed_in": "r²SCAN", "starting_structure": "a calculated one from the Open Quantum Materials Database"}, "ground_state": {"method": "r²SCAN", "program": "dft", "energy_above_hull_meV_per_atom": 28, "magnetic_order": "none"}, "notes_on_the_results": {"notes": ["The free electrons' plasma energy is 3.39 eV (3.0 across c and 4.0 along c). The plasmon is given for light polarised along c, where the crystal conducts best. That polarisation's ε₁ first rises through zero at 0.55 eV, but with an ε₂ of 27 that is too damped to count as a plasmon. That polarisation has no plasmon up to 24 eV.", "Up to 8 eV, the mean ε₂ of the transitions between bands has a local peak of 64 at 1.2 eV. For light polarised along c, the ε₂ of the transitions between bands is already over 1 at 0.3 eV, the lowest energy that is looked at, so no onset is given.", "The absorption of a small sphere of it in water has no strong, clear peak between 0.5 and 5 eV, but rises to 74 μm² per μm³ by 5 eV. The sphere's plasmon needs ε₁ near −3.5 and a small ε₂.", "From 5.46 eV to 6.28 eV, ε₁ is negative for one polarisation and positive for another, and that is the widest of several such stretches. But to count as hyperbolic it has to be larger in size than ε₂ in both, and no such range is 0.05 eV wide. Within that stretch it comes nearest at 5.74 eV, where ε is 0.53 + 4.9i across c and −0.58 + 5.3i along c."]}, "run_times": {"this_property": ["r²SCAN single point with independent-particle optics (7 atoms, 486 k-points, 121 bands, k·p interpolation between the k-points): 81 s on 4 vCPUs (AMD EPYC)."]}}